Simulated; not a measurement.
{"formula": "SrHg", "space_group": "Pm-3m", "property": "orbital make-up of the electronic states", "method": {"name": "r²SCAN, with Löwdin's projections of the states", "program": "our DFT code", "known_error": "In our tests on 61 crystals, our DFT code and VASP agreed within 0.05 eV on a centre and 1 point on a share nine times in ten, but another choice of orbitals often changes a share by 10 to 60% of itself, and typically moves a centre by 0.1 eV, or by 0.3 for an early metal's d and 0.7 for a metal's p."}, "notes": ["Our DFT code projects the states on free atoms' orbitals, made orthogonal by Löwdin's method, and our own script averages over energy, so counts and shares are approximate.", "A shell's centre is the mean energy of the middle 80% of its filled states, over all its element's atoms, and its marks are the means around their 10% and 90% points. Its count includes its share of the bonds, so a formally empty shell has one too.", "Energies are from the Fermi level, and states are counted down to −17 eV. A shell may have gaps between its marks, so its centre is a mean and needn't be a level. Weight in a distant band can pull a mark far out, and the centre too.", "Densities of states are of both spins, and are converged to about 5%, except beside narrow peaks and in dips. Those at the Fermi level are averaged over about 0.1 eV, so beside a steep edge they take in its tail.", "The empty d shell of Sr is projected on for the shares, and not for the counts.", "The d shell of Sr is wide enough to take in part of the neighbours' states, so its weight at the Fermi level can be too high.", "These states are calculated without spin–orbit coupling, which would split Hg 5d."], "caution": "Some of these results are doubtful; see the notes after them.", "structure": {"cell": {"a": 3.969}, "sites": [["Sr", "1a", 0, 0, 0], ["Hg", "1b", 0.5, 0.5, 0.5]], "relaxed_in": "r²SCAN", "starting_structure": "a measured one from the Crystallography Open Database"}, "values": {"filled_shells": {"Hg 5d": {"electrons_per_atom": 10.0, "centre_eV": -7.5, "lower_mark_eV": -7.6, "upper_mark_eV": -7.3}}, "states_at_the_fermi_level_per_eV_per_atom": 0.62, "mean_states_per_eV_per_atom_in_ranges_from_the_fermi_level": {"−1.5 to 0 eV": 0.59, "−0.3 to 0 eV": 0.63, "0 to 0.3 eV": 0.6, "0 to 1.5 eV": 0.54}, "shares_at_the_fermi_level_percent": {"Sr 4d": 55, "Hg 5d": 1, "the rest": 44}, "states_at_the_fermi_level_per_eV_per_atom_of_its_element": {"Sr 4d": 0.69, "Hg 5d": 0.012}}, "ground_state": {"method": "r²SCAN", "program": "our DFT code", "energy_above_hull_meV_per_atom": 0, "magnetic_order": "none"}, "notes_on_the_results": {"notes": ["Within 1.5 eV of the Fermi level the density of states, per eV and atom and averaged over about 0.1 eV, is highest (1.02) at −0.55 eV. It stays above half of that from −0.88 to +0.68 eV. Within 1.5 eV of the Fermi level it is lowest (0.22) at the lower end of that range.", "The rest of the states lies in shells that aren't named, such as most elements' outer s, or in no orbital, as between the atoms. At the Fermi level it is so large that the named shells are a poor description. Most metals' empty p shells aren't projected on, so their neighbours' counts and shares take in part of that weight.", "The remaining notes are on the crystal's structure and ground state.", "Learned potentials relaxed some other structures of this formula and put them higher, and DFT didn't calculate them, so one may still be lower."]}, "run_times": {"this_property": ["Our DFT code, r²SCAN single point with density of states, 2 runs (2 atoms, 9×9×9 k-mesh, 17×17×17 k-mesh for the density of states): 5 to 6 s each on 4 vCPUs (AMD EPYC).", "Of these, the runs added for the analysis of the shells (methods run: r²SCAN) used 24 vCPU-seconds.", "Of these, the runs added for the analysis of the Fermi level (methods run: r²SCAN) used 20 vCPU-seconds.", "A calculation may also rest on runs that weren't added for it."]}}